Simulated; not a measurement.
{"formula": "Al6Ge5", "space_group": "R-3c", "property": "orbital make-up of the electronic states", "method": {"name": "r²SCAN, with Löwdin's projections of the states", "program": "our DFT code", "known_error": "In our tests on 61 crystals, our DFT code and VASP agreed within 0.05 eV on a centre and 1 point on a share nine times in ten, but another choice of orbitals often changes a share by 10 to 60% of itself, and typically moves a centre by 0.1 eV, or by 0.3 for an early metal's d and 0.7 for a metal's p."}, "notes": ["Our DFT code projects the states on free atoms' orbitals, made orthogonal by Löwdin's method, and our own script averages over energy, so counts and shares are approximate.", "A shell's centre is the mean energy of the middle 80% of its filled states, over all its element's atoms, and its marks are the means around their 10% and 90% points. Its count includes its share of the bonds, so a formally empty shell has one too.", "Energies are from the valence-band top, and states are counted down to −17 eV. A shell may have gaps between its marks, so its centre is a mean and needn't be a level. Weight in a distant band can pull a mark far out, and the centre too.", "The shares of the highest filled and the lowest empty state are means over any states that are degenerate with them. Those within 0.3 eV can differ, since a flatter band nearby can outweigh that state.", "The rest of the states lies in shells that aren't named, such as most elements' outer s, or in no orbital, as between the atoms."], "values": {"filled_shells": {"Al 3p": {"electrons_per_atom": 1.8, "centre_eV": -4.48, "lower_mark_eV": -10.0, "upper_mark_eV": -1.0}, "Ge 4s": {"electrons_per_atom": 1.3, "centre_eV": -8.6, "lower_mark_eV": -10.8, "upper_mark_eV": -3.7}, "Ge 4p": {"electrons_per_atom": 3.0, "centre_eV": -2.95, "lower_mark_eV": -6.5, "upper_mark_eV": -0.8}}, "shares_within_0.3_eV_of_the_valence_band_top_percent": {"Ge 4p": 68, "Al 3p": 27, "Ge 4s": 1, "the rest": 5}, "shares_within_0.3_eV_of_the_conduction_band_bottom_percent": {"Al 3p": 37, "Ge 4s": 17, "Ge 4p": 15, "the rest": 31}, "shares_of_the_highest_filled_state_percent": {"Ge 4p": 70, "Al 3p": 27, "the rest": 3}, "shares_of_the_lowest_empty_state_percent": {"Al 3p": 37, "Ge 4s": 20, "Ge 4p": 12, "the rest": 30}}, "structure": {"cell": {"a": 11.455, "c": 11.666}, "sites": [["Al", "36f", 0.0763, 0.2389, 0.4091], ["Ge", "12c", 0, 0, 0.1436], ["Ge", "18e", 0.35, 0, 0.25]], "relaxed_in": "r²SCAN", "starting_structure": "a calculated one from the Materials Project"}, "ground_state": {"method": "r²SCAN", "program": "our DFT code", "energy_above_hull_meV_per_atom": 47, "magnetic_order": "none"}, "notes_on_the_results": {"notes": ["The remaining notes are on the crystal's structure and ground state.", "At its size, the gap in r²SCAN is typically 20 to 40% too narrow, by our tests, and can be under half the real one."]}, "run_times": {"this_property": ["Our DFT code, r²SCAN single point with density of states (22 atoms, 4×4×4 k-mesh, 8×8×8 k-mesh for the density of states): 17 s on 16 vCPUs (AMD EPYC)."]}}